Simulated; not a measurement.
{"formula": "Cs4Sb2S5", "space_group": "Cm", "property": "spin–orbit splittings at the band edges", "method": {"name": "r²SCAN with spin–orbit coupling", "program": "dft", "known_error": "In our tests on 11 semiconductors with no atom heavier than tellurium, r²SCAN's split-off energies were typically 5% under the measured ones (in Carrier and Wei, arXiv:cond-mat/0403409), while its gaps are usually too narrow, and its spin splittings have had only one test against measurement (Sakano et al., arXiv:1205.3005)."}, "notes": ["The bands, and so the gap, were made self-consistent with spin–orbit coupling, with no atom moved.", "Coordinates of k are in the reciprocal axes of the conventional cell.", "The remaining notes are on the crystal's structure and ground state.", "The gap in r²SCAN+rVV10 is typically 20 to 30% too narrow, by our tests."], "values": {"r²SCAN_gap_without_the_coupling_eV": 2.59, "r²SCAN_gap_with_the_coupling_eV": 2.56, "valence_top_at": "zone-boundary point k = (1, 0, −0.5)", "conduction_bottom_at": "near k = (0.67, 0, 0.29)", "valence_spin_splitting_meV": 0, "valence_spin_splitting_coefficient_α_eV_Å": 0.06, "conduction_spin_splitting_meV": 21}, "structure": {"cell": {"a": 11.199, "b": 8.136, "c": 9.634, "beta": 105.75}, "sites": [["Cs", "2a", 0, 0, 0], ["Cs", "2a", 0.1065, 0, 0.5686], ["Cs", "2a", 0.3566, 0, 0.3432], ["Cs", "2a", 0.6805, 0, 0.6275], ["Sb", "2a", 0.4412, 0, 0.8678], ["Sb", "2a", 0.7182, 0, 0.2428], ["S", "2a", 0.6731, 0, 0.9754], ["S", "4b", 0.0996, 0.2714, 0.2863], ["S", "4b", 0.4228, 0.2217, 0.7001]], "relaxed_in": "r²SCAN+rVV10", "starting_structure": "a calculated one from the Alexandria database"}, "ground_state": {"method": "r²SCAN+rVV10", "program": "dft", "energy_above_hull_meV_per_atom": 23, "magnetic_order": "none"}, "notes_on_the_results": {"notes": ["Without the coupling, neither edge is a threefold level that lies clear of the other bands, so no split-off energy is given.", "Spins at the valence edge: the band's two branches lie within 1 meV of each other. Near the zone-boundary point k = (1, 0, −0.5) they part by 2αk, with a linear coefficient α of 0.06 eV Å roughly along [3 0 1] and next to nothing across it. The spins keep mostly to one axis, along [0 1 0]. Their component along it makes up 94% of their squared length, with each direction of k weighted by its splitting squared. Rashba's pattern makes up 29% of the spins' squared length, with the same weights.", "Spins at the conduction edge: the band's two branches lie 21 meV apart, with their spins along [0 1 0]. The edge is a valley away from the k-points at which time reversal makes them meet, so it has no linear coefficient. Of such points the band comes nearest to the edge at the zone-boundary point k = (1, 0, 0), 43 meV higher, near which its branches part by 2αk, with α of 0.19 eV Å roughly along [0 0 1], 0.10 along [0 1 0], and next to nothing at right angles to both."]}, "run_times": {"this_property": ["r²SCAN single point, 2 runs (11 atoms): 18 s (30 k-points) and 30 s (96 k-points) on 4 vCPUs (Intel Xeon).", "r²SCAN single point with band energies (11 atoms, 30 k-points, bands at 63 k-points): 29 s on 16 vCPUs (Intel Xeon).", "r²SCAN single point with band energies (11 atoms, 30 k-points, bands at 16 k-points): 51 s on 4 vCPUs (Intel Xeon).", "r²SCAN+SOC single point with band energies (11 atoms, 30 k-points, with a search for the band edges over many further k-points): 56 s on 16 vCPUs (Intel Xeon).", "Together these used 29 vCPU-minutes."]}}